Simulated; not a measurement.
{"formula": "FeSi", "space_group": "P2_13", "property": "sound speeds, the Debye temperature, and rough estimates of the thermal conductivity", "method": {"name": "Christoffel's equation for sound, starting from the crystal as relaxed in optB86b-vdW", "program": "VASP 6.6.1", "run_in": "optB86b-vdW", "by_quantity": ["Debye temperature, longitudinal speed of sound, transverse speed of sound: optB86b-vdW, from the elastic constants"], "in_general": "The elastic constants, from strained cells in the ground state's own method, give the speeds and the Debye temperature. Cahill's model gives the conductivity of a glass, and Slack's formula a rough one for the crystal, with no scattering calculated and the anharmonicity guessed from Poisson's ratio. In our test on 51 measured crystals, with r²SCAN's elastic constants, Slack's was typically off by a factor of 2.6, either way. The ground state's own program gives the stresses. Our own scripts fit the elastic constants to them, and apply the published formulas."}, "values": {"longitudinal_sound_speed_of_a_polycrystal_in_km/s": 8.05, "shear_sound_speed_of_a_polycrystal_in_km/s": 4.75, "Debye_mean_of_the_sound_speeds_in_km/s": 5.26, "highest_sound_speed_in_any_direction_in_km/s": 8.22, "lowest_sound_speed_in_any_direction_in_km/s": 4.45, "acoustic_impedance_of_a_polycrystal_in_MRayl": 51.5, "Debye_temperature_from_the_elastic_constants_in_K": 706, "least_lattice_thermal_conductivity_at_300_K_by_Cahill's_model_in_W/(m_K)": 1.47, "lattice_thermal_conductivity_at_300_K_by_Slack's_formula_in_W/(m_K)": 43.7}, "structure": {"cell": {"a": 4.433}, "sites": [["Fe", "4a", 0.1141, 0.1141, 0.1141], ["Si", "4a", 0.4095, 0.4095, 0.4095]], "relaxed_in": "optB86b-vdW", "starting_structure": "a calculated one from the Materials Project"}, "notes_on_the_results": {"notes": ["Sound, from the elastic constants by VASP's optB86b-vdW: in a polycrystal 8.05 km/s lengthwise and 4.75 in shear, from a bulk modulus of 222 GPa, a shear modulus of 144 GPa and a density of 6.40 g/cm³. Its acoustic impedance is 51.5 MRayl.", "The three waves' speeds in km/s are 7.82, 4.97 and 4.97 along a. Over all directions they range from 4.45 to 8.22.", "Debye temperature: 706 K, from a mean speed of 5.26 km/s, which is over the single crystal's directions and weights the slowest waves most.", "Cahill's model gives 1.47 W/(m K) at 300 K for the conductivity that its lattice would have as a glass, which is roughly the least that it could have.", "Slack's formula gives 44 W/(m K) at 300 K, for 8 atoms in the primitive cell and a Grüneisen parameter of 1.42, which is only guessed from Poisson's ratio, 0.23. No scattering of phonons was calculated."]}, "run_times": {"this_calculation": ["The learned potential PET-OMat, finite-difference Hessian to precondition DFT's relaxation, 2 runs (8 atoms): 10 s each on 4 vCPUs (AMD EPYC).", "VASP, optB86b-vdW relaxation in a fixed cell for the elastic constants, 2 runs (8 atoms, 15×15×15 k-mesh, 3 steps): 31 to 32 min each on 16 vCPUs (AMD EPYC).", "Together these used 17 vCPU-hours."]}}